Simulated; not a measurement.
{"film": "amorphous InGaZnO₄ (cooled at 270 K/ps)", "defect": "one N in place of an O", "series": "N atoms in place of O in amorphous InGaZnO₄ (cooled at 270 K/ps), from site to site", "method": "Plane-wave PAW DFT in our DFT code, at the one k-point (¼, ¼, ¼) and at the film's own fixed lattice. r²SCAN found the structures, with the middle of a smooth cutoff at 330 eV in the searches and then at 540 eV. HSE06, DD-PBE0 and HISS are single points at those structures, at 510 eV. DD-PBE0 has 1/ε∞ = 0.279 of exact exchange, by the film's calculated ε∞, and HISS is a double range-separated hybrid. An even number of electrons was relaxed without spin, and then tested for a lower magnetic state in r²SCAN, but not in the hybrids. \"HSE06, relaxed\" is no single point, but has each structure converged again in HSE06. At each charge DFT relaxed starting structures about the site. Where a first round of those gave a form of the wanted sort, with an even number of electrons, a learned potential proposed more. The lowest form of that sort was taken, which needn't be the lowest in the cell. Where hops were searched, it then settled, step by step, into any lower minimum that it reaches with its charge kept, either over less than 0.2 eV or, if that minimum is no hop away, by a way no higher than its lowest hop. The film wasn't annealed about it. At −1 it's the ion N³⁻ at the chosen O's site, or within 2.5 Å of it. At 0 that N has one hole, and at +1 it's bonded to a neighbouring O, wherever the two then lie. A lone N with two holes, or one that is bonded to several O, wasn't searched. A single hole counts as trapped if two atoms have at least 0.45 of its spin in r²SCAN, by Hirshfeld's moments. r²SCAN tends to spread a hole, and to distort the film too little about it. It may find none where a hybrid would, and the hybrids' single points may bind one too weakly. That, or a missed form, would make the correlation energy U too low. A formation energy has the Fermi level at the same method's conduction edge, counts N from ½N₂ and O from ½O₂ at rest, and has Kumagai and Oba's correction for a charge's images. A level (q/q′) is the Fermi level at which those charges' lowest forms tie. Unless they say otherwise, levels are counted from the same method's conduction edge in the perfect cell, with its atoms at rest, so a positive one is in the band. The valence edge is that cell's highest filled level, and a level under it means that the holes would rather be in the band. Two charges' forms may lie at different places, and what is calculated from both then includes the energy of that move. The edges are from a 2×2×2 mesh through Γ. Electrons that spread over more than a quarter of the atoms are the band's, and give no value. Atoms' charges and spins, lengths and harmonic wavenumbers are r²SCAN's, the last with all but the defect's own atoms held. A free energy adds the ideal gases, those atoms' modes and an O₂'s spin states, less the chosen O's three modes for each O of the film that those atoms include or replace, and no other change in the film's vibrations or edges. To see whether the glass itself had relaxed, each of r²SCAN's forms was undone and relaxed, which can miss a gain. A form one hop away wasn't, and may include one. It's the end of a hop that was recorded, and others may end lower. In, Ga and Zn count as bonded to O, F or N within 2.65, 2.35 and 2.5 Å, and to Cl within 0.35 more. Two anions are bonded within 2.1 Å, or 2.3 with Cl. A metal's count of O leaves out an added O₂. Its bond to O is broken or made if it passes that length by 0.15 Å on both sides. Coordinates are in Å from the middle of the defect's anions, or from the O that has most of a lone hole, as are a form's distances to the chosen site and to other forms. The film's change leaves out any atom that is added or taken out, with its bonds.", "film's_making": "The film is modelled by 8 cubic, periodic and stoichiometric cells of 168 atoms, with no surface and no hydrogen of their own. A learned potential cooled each from a melt, at 270 K/ps from 1,900 to 700 K, at no pressure. r²SCAN relaxed the cells to zero pressure, though a cube keeps a shear stress of about 1 GPa, and aged them: it put a vacancy (neutral, and +2) or a proton at each O, or a hydride beside each metal atom, relaxed, undid that and relaxed again, and kept any form that was over 0.04 eV lower with no O–O or metal–metal bond. A wider search can still find lower ones. A sputtered or ALD film isn't made so, and its structure may differ.", "known_errors": "At 30 sites of ten such defects in three compositions, r²SCAN's search was repeated with up to twice the starts and other random shakes. Of their 55 forms, 51 kept their energy within 0.05 eV. The other four differed by 0.3 to 0.5 eV (20 to 35% of r²SCAN's mean gap), two each way, so a search can miss a lower form. In cells four times as large, relaxed again in r²SCAN at the lower cutoff and with no new search, 55 formation energies moved by 0.13 eV, and 39 levels by 0.12 (root mean squares; both about 9% of that gap). Those of charged added O, of two holes and of two trapped electrons moved by up to 0.5. At the same structures, 16 r²SCAN levels differed in VASP by 0.04 eV, and 47 formation energies by 0.08 (root mean squares; 3 and 6% of that gap). From each method's conduction edge, 27 two-electron levels of added O, and of N, F or Cl in an O's place, lay on average 0.60 eV higher in r²SCAN than in the RPA with G₀W₀'s edge, and 0.42 higher in HSE06 (20 and 14% of G₀W₀'s gap). DD-PBE0's and HISS's differed from the RPA's by 2 and 4% of it (root mean squares).", "lab_check": "No energy or level of this defect in an amorphous film was compared with a measurement, so those and their trends with composition are unchecked. In crystals, the enthalpies of making Zn₃N₂, GaN and InN from their metals' oxides and N₂, with O₂ given off, were compared with measured ones, at 298 K and with r²SCAN's harmonic modes. HSE06's were 8% too low (0.39 eV for each N; a root mean square), which misses our bar of 0.2 eV, DD-PBE0's 8%, r²SCAN's 6% and HISS's 3%. HSE06's changes between metals were off by 22% of the measured changes, within our bar of 50%. In crystalline ZnO, the (0/−1) level's depth under the conduction edge was compared with a measured optical threshold. HSE06's was 45% too shallow (0.95 eV), which misses our bar of 0.3 eV, r²SCAN's 72%, DD-PBE0's 30% and HISS's 27%, though a threshold can overstate a level's depth. There HSE06 puts most of the neutral form's hole on N, as is observed. The level's change between oxides is unchecked. HSE06's gap of amorphous InGaZnO₄ is 21% under measured ones, and DD-PBE0's and HISS's are 8 to 9% over.", "cell": {"atoms": "In24 Ga24 Zn24 O96", "side_Å": 12.9, "film's_density_g/cm³": 5.75}, "site": "cell 7, site 73 (In2Ga2), an O that was chosen at random, apart from its cell's others", "that_O_in_the_perfect_film": {"its_metals_(and_how_many_O_each_has)": "Ga at 1.90 Å (5 O), Ga at 2.04 Å (5 O), In at 2.12 Å (6 O), In at 2.30 Å (6 O)", "Bader_charge_e": -1.31, "electron's_potential_energy_over_the_mean_at_O_eV": -0.1, "atoms_within_3.5_Å_of_it_xyz": "O 0.00 0.00 0.00; Ga 1.25 1.42 -0.17; Ga 0.52 -1.19 -1.57; In -0.93 -1.33 1.36; In -1.86 1.28 -0.40; O 1.28 0.57 -1.96; O -0.61 -2.46 -0.68; O -2.61 -0.67 0.24; O -0.09 2.67 -0.69; O 0.99 1.98 1.74; O -1.31 0.01 2.92; O 0.85 -2.48 1.85; O -2.09 0.61 -2.47; O 3.16 -0.70 0.98"}, "cell's_gap_eV": {"r²SCAN": 1.48, "HSE06": 2.6, "DD-PBE0": 3.58, "HISS": 3.5, "HSE06, relaxed": 2.66}, "calculated_static_permittivity_in_the_correction": 12.3, "charges": [{"charge": "+1", "starting_structures": "33", "it_is": "N bonded to an O", "bonds": ["O–N at 1.527 Å"], "its_anions": [{"atom": "O", "its_metals_(and_how_many_O_each_has)": "In at 2.09 Å (4 O), In at 2.25 Å (6 O)", "Bader_charge_e": -0.89}, {"atom": "N", "its_metals_(and_how_many_O_each_has)": "Ga at 1.89 Å (3 O), In at 2.20 Å (5 O), In at 2.30 Å (5 O)", "Bader_charge_e": -0.91}], "from_the_chosen_site_Å": 1.67, "film's_change": {"furthest_move": "Zn by 0.89 Å", "move_over_0.5_Å": "1 Zn, 1 O and 1 In", "bonds_broken": "1 In–O and 1 Zn–O", "bonds_made": "1 In–O and 1 Zn–O"}, "atoms_within_3.5_Å_xyz": "O 0.21 0.51 0.53; N -0.21 -0.51 -0.53; Ga 1.00 0.30 -1.72; In -0.08 -0.33 2.42; In -0.48 2.58 -0.03; In -1.09 -2.40 0.18; O -0.24 1.67 -2.04; In -2.16 0.19 -1.54; O -1.74 -1.30 1.87; O -2.37 1.66 -0.01; O 2.69 0.83 -1.25; O 0.89 -0.74 -3.25", "its_own_atoms'_wavenumbers_cm⁻¹": [783, 731, 521, 413, 283, 273], "highest_filled_Kohn–Sham_level,_where_it's_over_the_valence_edge_and_lies_at_the_defect,_from_the_conduction_edge_eV": {"HSE06": -2.43, "DD-PBE0": -3.39, "HISS": -3.32, "HSE06, relaxed": -2.36}, "formation_energy_eV": {"r²SCAN": 5.15, "HSE06": 5.18, "DD-PBE0": 5.6, "HISS": 5.62, "HSE06, relaxed": 5.2}, "of_which_the_images'_correction_in_r²SCAN_eV": 0.13, "to_add_for_a_free_energy_eV": {"against": "1 bar of N₂ and 0.2 bar of O₂"}}, {"charge": "0", "starting_structures": "7, of which 1 shared their charge with a band, or had no bond to hold it", "its_anions": [{"atom": "N", "its_metals_(and_how_many_O_each_has)": "Ga at 1.87 Å (4 O), In at 2.10 Å (5 O), In at 2.19 Å (5 O)", "Bader_charge_e": -1.17, "spin": 0.73}], "atoms_with_at_least_0.1_of_the_hole's_spin": [{"atom": "N", "its_metals_(and_how_many_O_each_has)": "Ga at 1.87 Å (4 O), In at 2.10 Å (5 O), In at 2.19 Å (5 O)", "Bader_charge_e": -1.17, "spin": 0.73, "is_the_defect's_own_atom": true}], "from_the_chosen_site_Å": 0.41, "film's_change": {"furthest_move": "Ga by 0.27 Å"}, "atoms_within_3.5_Å_xyz": "N 0.00 0.00 0.00; Ga 1.33 1.24 -0.45; In -0.89 -1.55 1.10; In -1.79 1.04 -0.72; O 1.30 0.20 -2.23; O 1.09 1.89 1.49; Ga 0.68 -1.58 -2.12; O 0.07 2.52 -1.05; O -2.59 -1.00 -0.09; O -0.47 -2.58 -1.09; O -1.30 -0.22 2.68; In 0.46 0.72 3.04; O 0.91 -2.74 1.50; O -2.01 2.45 0.90; O 3.26 -0.95 0.62; O -2.02 0.34 -2.81", "formation_energy_eV": {"r²SCAN": 4.91, "HSE06": 4.94, "DD-PBE0": 4.94, "HISS": 4.99, "HSE06, relaxed": 4.94}}, {"charge": "−1", "starting_structures": "23", "it_is": "a nitride ion", "its_anions": [{"atom": "N", "its_metals_(and_how_many_O_each_has)": "Ga at 1.88 Å (4 O), Ga at 1.96 Å (4 O), In at 2.09 Å (5 O), In at 2.21 Å (5 O)", "Bader_charge_e": -1.56}], "from_the_chosen_site_Å": 0.03, "film's_change": {"furthest_move": "O by 0.13 Å"}, "atoms_within_3.5_Å_xyz": "N 0.00 0.00 0.00; Ga 1.23 1.41 -0.19; Ga 0.47 -1.14 -1.53; In -0.91 -1.30 1.36; In -1.80 1.21 -0.40; O 1.24 0.65 -2.06; O -0.65 -2.52 -0.73; O -2.67 -0.74 0.24; O -0.04 2.75 -0.68; O 1.04 2.08 1.80; O 0.85 -2.52 1.83; O -1.35 0.00 2.97; O -2.13 0.59 -2.50; O 3.21 -0.72 0.98", "its_own_atoms'_wavenumbers_cm⁻¹": [801, 568, 435], "highest_filled_Kohn–Sham_level,_where_it's_over_the_valence_edge_and_lies_at_the_defect,_from_the_conduction_edge_eV": {"r²SCAN": -0.9, "HSE06": -1.81, "DD-PBE0": -2.75, "HISS": -2.58, "HSE06, relaxed": -1.86}, "formation_energy_eV": {"r²SCAN": 4.27, "HSE06": 4.02, "DD-PBE0": 3.63, "HISS": 3.84, "HSE06, relaxed": 3.98}, "of_which_the_images'_correction_in_r²SCAN_eV": 0.13, "to_add_for_a_free_energy_eV": {"against": "1 bar of N₂ and 0.2 bar of O₂", "100 °C": -0.04}}], "between_the_charges'_forms_in_r²SCAN_Å": {"+1 and 0": 1.3, "+1 and −1": 1.7, "0 and −1": 0.4}, "levels_from_the_conduction_edge_eV": {"(+1/−1)": {"r²SCAN": -0.44, "HSE06": -0.58, "DD-PBE0": -0.99, "HISS": -0.89, "HSE06, relaxed": -0.61}, "(+1/0)": {"r²SCAN": -0.23, "HSE06": -0.24, "DD-PBE0": -0.66, "HISS": -0.63, "HSE06, relaxed": -0.26}, "(0/−1)": {"r²SCAN": -0.64, "HSE06": -0.92, "DD-PBE0": -1.31, "HISS": -1.15, "HSE06, relaxed": -0.95}}, "those_levels_over_the_valence_edge_eV": {"(+1/−1)": {"r²SCAN": 1.04, "HSE06": 2.02, "DD-PBE0": 2.59, "HISS": 2.61, "HSE06, relaxed": 2.05}, "(+1/0)": {"r²SCAN": 1.24, "HSE06": 2.36, "DD-PBE0": 2.92, "HISS": 2.87, "HSE06, relaxed": 2.4}, "(0/−1)": {"r²SCAN": 0.84, "HSE06": 1.68, "DD-PBE0": 2.27, "HISS": 2.36, "HSE06, relaxed": 1.7}}, "correlation_energy_U,_the_second_electron's_level_less_the_first's_eV": {"r²SCAN": -0.41, "HSE06": -0.68, "DD-PBE0": -0.65, "HISS": -0.52, "HSE06, relaxed": -0.69}, "stablest_of_these_charges_at_the_conduction_edge,_before_any_hop": {"r²SCAN": "−1", "HSE06": "−1", "DD-PBE0": "−1", "HISS": "−1", "HSE06, relaxed": "−1"}, "those_methods_agree_on_it": true, "formation_energy_of_this_site's_bare_vacancy,_before_any_settling_elsewhere,_by_charge_eV": {"+2": {"r²SCAN": 2.62, "HSE06": 2.71, "DD-PBE0": 3.52, "HISS": 3.51, "HSE06, relaxed": 2.75}, "0": {"r²SCAN": 4.02, "HSE06": 3.85, "DD-PBE0": 3.96, "HISS": 4.37, "HSE06, relaxed": 3.79}}, "energy_of_filling_it_from_½N₂,_with_electrons_at_the_conduction_edge_eV": {"from charge 0 to −1": {"r²SCAN": 0.25, "HSE06": 0.17, "DD-PBE0": -0.32, "HISS": -0.53, "HSE06, relaxed": 0.2}, "from charge +2 to −1": {"r²SCAN": 1.65, "HSE06": 1.31, "DD-PBE0": 0.11, "HISS": 0.33, "HSE06, relaxed": 1.23}}, "note_on_the_runs": "A run of rough relaxations has up to four, with the time of all and the steps of the longest.", "run_times": ["rough r²SCAN relaxations of a search, in our DFT code, 26 runs (168 atoms): 70 to 1,200 s each on 4 vCPUs (AMD EPYC, Intel Xeon).", "relaxations with a learned potential, and not DFT, 2 runs (168 atoms): 6 to 7 s each on one shared H100.", "r²SCAN relaxation and single point, in our DFT code, 4 runs (168 atoms): 171 to 909 s each on 8 vCPUs (AMD EPYC, Intel Xeon).", "single points in HSE06, DD-PBE0, HISS, with the search for lower states, in our DFT code, 3 runs (168 atoms): 59 to 108 s each on one H100.", "HSE06 relaxation and single point, in our DFT code, 3 runs (168 atoms): 27 to 60 s each on one H100.", "r²SCAN force constants by finite differences, in our DFT code, 3 runs (168 atoms): 196 to 328 s each on 8 vCPUs (AMD EPYC).", "the molecule N₂ in each method, with its modes, in our DFT code (2 atoms): 132 s on 8 vCPUs (AMD EPYC).", "the molecule O₂ in each method, in our DFT code (2 atoms): 69 s on one H200.", "rough r²SCAN relaxations of a search, in our DFT code (168 atoms): 44 s on 8 vCPUs (AMD EPYC).", "r²SCAN relaxation and single point, in our DFT code (168 atoms): 13 s on one H200.", "single points in HSE06, DD-PBE0, HISS, with the search for lower states, in our DFT code (168 atoms): 37 s on one H200.", "HSE06 relaxation and single point, in our DFT code (168 atoms): 21 s on one H200.", "single points in r²SCAN, HSE06, DD-PBE0, HISS, with the search for lower states, in our DFT code (168 atoms): 123 s on one H200.", "single points in HSE06, with the search for lower states, in our DFT code (168 atoms): 37 s on one H200."]}